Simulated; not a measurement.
{"formula": "MgMo3S4", "space_group": "P-1", "property": "orbital make-up of the electronic states", "method": {"name": "r²SCAN, with Löwdin's projections of the states", "program": "our DFT code", "known_error": "In our tests on 61 crystals, our DFT code and VASP agreed within 0.05 eV on a centre and 1 point on a share nine times in ten, but another choice of orbitals often changes a share by 10 to 60% of itself, and typically moves a centre by 0.1 eV, or by 0.3 for an early metal's d and 0.7 for a metal's p."}, "notes": ["Our DFT code projects the states on free atoms' orbitals, made orthogonal by Löwdin's method, and our own script averages over energy, so counts and shares are approximate.", "A shell's centre is the mean energy of the middle 80% of its filled states, over all its element's atoms, and its marks are the means around their 10% and 90% points. Its count includes its share of the bonds, so a formally empty shell has one too.", "Energies are from the valence-band top, and states are counted down to −17 eV. A shell may have gaps between its marks, so its centre is a mean and needn't be a level. Weight in a distant band can pull a mark far out, and the centre too.", "The shares of the highest filled and the lowest empty state are means over any states that are degenerate with them. Those within 0.3 eV can differ, since a flatter band nearby can outweigh that state.", "The rest of the states lies in shells that aren't named, such as most elements' outer s, or in no orbital, as between the atoms. Most metals' empty p shells aren't projected on, so their neighbours' counts and shares take in part of that weight.", "The remaining notes are on the crystal's structure and ground state.", "The gap in r²SCAN is typically 20 to 30% too narrow, by our tests."], "caution": "The crystal's structure or ground state is in some doubt; see the notes after the results.", "structure": {"cell": {"a": 6.691, "b": 6.627, "c": 6.571, "alpha": 98.09, "beta": 90.94, "gamma": 100.07}, "sites": [["Mg", "2i", 0.1026, 0.291, -0.0169], ["Mo", "2i", 0.2359, 0.0313, 0.4164], ["Mo", "2i", 0.3962, 0.7282, 0.5411], ["Mo", "2i", 0.4562, 0.0957, 0.7694], ["S", "2i", 0.1128, 0.8767, 0.7312], ["S", "2i", 0.2101, 0.673, 0.2027], ["S", "2i", 0.2894, 0.3616, 0.636], ["S", "2i", 0.402, 0.2061, 0.1441]], "relaxed_in": "r²SCAN", "starting_structure": "a calculated one from the Materials Project"}, "values": {"filled_shells": {"Mo 4d": {"electrons_per_atom": 5.2, "centre_eV": -2.63, "lower_mark_eV": -6.9, "upper_mark_eV": -0.5}, "S 3p": {"electrons_per_atom": 4.7, "centre_eV": -4.11, "lower_mark_eV": -6.1, "upper_mark_eV": -1.7}}, "shares_within_0.3_eV_of_the_valence_band_top_percent": {"Mo 4d": 68, "S 3p": 27, "the rest": 5}, "shares_within_0.3_eV_of_the_conduction_band_bottom_percent": {"Mo 4d": 74, "S 3p": 9, "the rest": 16}, "shares_of_the_highest_filled_state_percent": {"Mo 4d": 65, "S 3p": 30, "the rest": 5}, "shares_of_the_lowest_empty_state_percent": {"Mo 4d": 77, "S 3p": 7, "the rest": 16}}, "ground_state": {"method": "r²SCAN", "program": "our DFT code", "energy_above_hull_meV_per_atom": 0, "magnetic_order": "none"}, "notes_on_the_results": {"notes": ["The remaining notes are on the crystal's structure and ground state.", "The crystal's relaxation moved far from the starting structure."]}, "run_times": {"this_property": ["Our DFT code, r²SCAN single point with density of states (16 atoms, 4×4×4 k-mesh, 9×9×9 k-mesh for the density of states): 57 s on 16 vCPUs (AMD EPYC)."]}}